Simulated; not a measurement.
{"formula": "Ca2GaSnN", "space_group": "P2_1/m", "property": "plasma frequency and Fermi velocity", "method": {"name": "r²SCAN", "program": "The DFT code and BoltzTraP2 26.3.1", "known_error": "In our tests on 28 metals, its plasma frequencies missed the measured ones by 13% in the median and were mostly too high, most of all in the magnets Fe and FeSn, at 1.7 and 2.6 times the measured."}, "notes": ["BoltzTraP2 interpolated the bands from 663 irreducible k-points. The sums over the Fermi surface are at 300 K, without spin–orbit coupling. The plasma frequency is Drude's, unscreened. All electrons are taken to have one mean free path λ, which isn't calculated. Correlations that make electrons heavier are left out."], "caution": "Some of these results are doubtful; see the notes after them.", "structure": {"cell": {"a": 6.84, "b": 4.087, "c": 8.452, "beta": 108.78}, "sites": [["Ca", "2e", 0.1871, 0.25, 0.4675], ["Ca", "2e", 0.1909, 0.25, 0.8633], ["Ga", "2e", 0.546, 0.25, 0.2643], ["Sn", "2e", 0.6939, 0.25, 0.8037], ["N", "2e", 0.8351, 0.25, 0.3353]], "relaxed_in": "r²SCAN", "starting_structure": "a calculated one, made by putting other elements into a structure from the Materials Project or the Crystallography Open Database and relaxing it with the learned potential PET-OMat"}, "values": {"plasma_frequency_eV": 1.16, "rms_fermi_velocity_1e5_m_per_s": 3.4, "resistivity_times_mean_free_path_1e-16_ohm_m2": 152, "lowest_plasma_frequency_eV": 0.56, "highest_plasma_frequency_eV": 1.77, "resistivity_times_mean_free_path_along_best_axis_1e-16_ohm_m2": 80.0, "resistivity_times_mean_free_path_along_worst_axis_1e-16_ohm_m2": 455}, "ground_state": {"method": "r²SCAN", "program": "dft", "energy_above_hull_meV_per_atom": 33, "magnetic_order": "none"}, "notes_on_the_results": {"notes": ["The plasma frequency is 1.77 eV along b, 0.76 at 4° from [101] and 0.56 at 9° from [10−1], with a root mean square of 1.16. On their own k-mesh, these sums have 0.10 states per eV and atom at the Fermi level.", "The resistivity times λ is 80.0 × 10⁻¹⁶ Ω m² along b, 200 at 7° from [101] and 455 at 6° from [10−1], with a harmonic mean of 152.", "In this method it has few carriers, whose number rests on a slight overlap of the bands, so these figures are only rough.", "The remaining notes are on the crystal's structure and ground state.", "The ground state's bands, in r²SCAN, touch or overlap only slightly, and that functional can close a real gap."]}, "run_times": {"this_property": ["r²SCAN single point with band energies, 5 runs (10 atoms, 200 k-points): from 14 s (bands at 100 k-points) to 19 s (bands at 663 k-points) on 16 vCPUs (AMD EPYC), summing to 78 s.", "BoltzTraP2, band interpolation and Boltzmann transport, 3 runs (10 atoms, 4 bands): from 3 s (100 irreducible k-points) to 4 s (663 irreducible k-points) on 4 vCPUs (AMD EPYC), summing to 10 s.", "Together these used 21 vCPU-minutes."]}}